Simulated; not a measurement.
{"formula": "TlSrLaBr6", "space_group": "P-31c", "property": "electric field gradients and quadrupole couplings", "method": {"name": "r²SCAN+rVV10", "program": "dft", "known_error": "In our tests on 74 crystals, 83 quadrupole couplings of various elements lay typically 10% from the measured ones, and within 25% four times in five, though small ones can be far off."}, "notes": ["The gradients are for atoms at rest. Vzz is the tensor's principal value of largest size. A coupling is the size of eQVzz/h, for the isotope's tabulated quadrupole moment Q (Stone, IAEA, INDC(NDS)-0833, 2021).", "Spin–orbit coupling is left out, which can move the gradients at and beside Tl. In our tests it moved some heavy elements' by next to nothing, and Bi's in Bi₂Se₃ by over half.", "We haven't compared a gradient at Tl with measurement, so the known error doesn't cover it.", "The remaining notes are on the crystal's structure and ground state.", "Without spin–orbit coupling, the gap in r²SCAN+rVV10 of a halide of Tl or Pb is typically about 10% too narrow.", "With spin–orbit coupling a gap in r²SCAN+rVV10 is usually too narrow, so it needn't be nearer the real one than the gap without."], "structure": {"cell": {"a": 7.787, "c": 13.344}, "sites": [["Tl", "2b", 0, 0, 0], ["Sr", "2c", "1/3", "2/3", 0.25], ["La", "2d", "2/3", "1/3", 0.25], ["Br", "12i", 0.0089, 0.3677, 0.6257]], "relaxed_in": "r²SCAN+rVV10", "starting_structure": "a calculated one from the Alexandria database"}, "values": {"sites": {"Tl": {"Vzz_1e21_V_per_m2": 2.9, "asymmetry": 0.0}, "Sr": {"Vzz_1e21_V_per_m2": 1.18, "asymmetry": 0.0, "isotope": "87Sr", "quadrupole_coupling_size_MHz": 8.67, "highest_NQR_line_MHz": 1.45}, "La": {"Vzz_1e21_V_per_m2": 1.64, "asymmetry": 0.0, "isotope": "139La", "quadrupole_coupling_size_MHz": 8.17, "highest_NQR_line_MHz": 1.75}, "Br": {"Vzz_1e21_V_per_m2": -6.98, "asymmetry": 0.57, "Vzz_axis": "at 81° to its shortest bond (to La)", "isotope": "79Br", "quadrupole_coupling_size_MHz": 52.1, "highest_NQR_line_MHz": 27.4}}}, "ground_state": {"method": "r²SCAN+rVV10", "program": "dft", "energy_above_hull_meV_per_atom": 88, "magnetic_order": "none"}, "notes_on_the_results": {"notes": ["By Löwdin's projections, Br's p orbital along the axis of Vzz holds 1.86 electrons, and the two across it 1.77 each on average. These counts move charge from anions to cations, so they compare only between sites with like neighbours, and to about 0.03 electron. In our tests an imbalance of under 0.2 electron followed the gradient poorly."]}, "run_times": {"this_property": ["r²SCAN+rVV10 single point with electric field gradients (18 atoms, 75 k-points): 13 s on 16 vCPUs (Intel Xeon).", "r²SCAN+rVV10 single point (18 atoms, 75 k-points): 8 s on 16 vCPUs (AMD EPYC).", "Together these used 5.6 vCPU-minutes."]}}